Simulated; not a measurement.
{"material": "amorphous C₆₀H₄₀ at 2.618 g/cm³", "family": "covalent amorphous films", "design": {"base": "C", "second": "H", "second_percent": 40, "third": null, "third_percent": 0, "fourth": null, "fourth_percent": 0, "packing": 104}, "nominal_atomic_percent": {"C": 60.0, "H": 40.0}, "method": "One cell of this glass, which learned potentials quenched from the melt and DFT then relaxed. One cell's values scatter about the glass's. Springs hindered gas molecules from forming while it was hot, and where there is Si they also hinder any O from bonding to C or H. The density is an input. So fast a quench leaves far more dangling bonds than a real film has, and the composition may really crystallise or unmix. VASP then calculated the cells in r²SCAN+rVV10 at one k-point, without spin. A cell counts as relaxed if no force is over 0.15 eV/Å. A learned potential proposes how the ions follow a strain or a field, and directions in which it slides are pinned. That can leave one cell's modulus a fifth too high. The moduli are Voigt's averages, an upper bound. Neighbours are counted within 0.4 Å of the sum of their covalent radii but not across four-membered rings, and their means are over the atoms other than hydrogen. The mean bond length averages each kind of bond's median, and leaves out bonds to hydrogen. The formation energy is from the elements' crystals and molecules, whose runs had their own cutoff and k-meshes, with no correction. The electrons' responses are plain r²SCAN's. The spectrum is of independent electrons on a finer mesh, with the empty bands raised by HSE06's shift. The index is at 633 nm, from ε∞ in a finite field, with that spectrum's dispersion. A defect's absorption can pull a cell's index below √ε∞.", "check_against_measurements": {"summary": "Against measurements on deposited films, at their measured densities, this method's mean error, and its root-mean-square error in a change, were: Young's modulus 15% high and 31% (9 cases, and 4 with no value); index 31% high and 76% (10 cases, and 7 with no value); dielectric constant κ 4% low and 23% (13 cases, and 1 with no value). Over amorphous materials of all sorts, they were 1% high and 2% for 50 bond lengths, and 1% high and 13% for 53 coordination numbers. The index did no better than predicting no change. No formation energy or thermal conductivity was compared.", "properties": {"Young's modulus": {"bar": "missed, with an error in a change of 31%, against a bar of 22% and 143% for predicting no change", "least_change_taken_as_resolved": "37%"}, "dielectric constant κ": {"bar": "missed, with an error in a change of 23%, against a bar of 15% and 40% for predicting no change", "least_change_taken_as_resolved": "27%"}, "mean bond length": {"bar": "missed, with an error in a change of 2.7% among films, against a bar of 2% and 22% for predicting no change", "least_change_taken_as_resolved": "4%"}, "mean coordination number": {"bar": "missed, with an error in a change of 13% (15% among films), against a bar of 10% and 69% for predicting no change", "least_change_taken_as_resolved": "17%"}}, "failed": {"refractive index": "an error in a change of 76%, against a bar of 3.5% and 18% for predicting no change"}}, "atoms_in_the_cell": {"C": 84, "H": 56}, "density_g_per_cm3": 2.618, "youngs_modulus_gpa": 487.064, "mean_coordination": 3.786, "mean_bond_length_angstrom": 1.499, "formation_energy_ev_per_atom": 0.279, "pressure_gpa": 36.48, "bulk_modulus_gpa": 304.623, "shear_modulus_gpa": 197.429, "hse06_gap_between_levels_at_gamma_ev": 0.357, "failures": ["It gave no response to a field. Its ε∞ was very uneven or far too large, as a level in the gap can make it, and is left out."], "structure_from_the_learned_potential": {"cubic_cell_side_angstrom": 8.775, "positions_angstrom": {"C": [[5.118, 7.389, 7.311], [2.451, 1.699, 2.136], [0.556, 5.188, 7.777], [4.252, 8.351, 1.171], [7.112, 8.579, 8.393], [3.453, 6.344, 5.61], [7.043, 4.586, 8.508], [4.868, 6.42, 6.183], [4.185, 4.465, 2.501], [3.432, 2.298, 3.125], [2.786, 4.951, 5.728], [1.081, 2.329, 2.229], [3.971, 5.866, 2.188], [3.266, 6.659, 4.203], [8.023, 5.238, 2.425], [8.452, 8.417, 5.427], [4.835, 2.384, 7.462], [2.874, 1.634, 0.69], [5.59, 4.208, 2.901], [3.249, 3.797, 3.479], [0.023, 2.809, 8.245], [0.07, 6.581, 7.566], [4.231, 0.987, 0.638], [4.906, 1.021, 8.044], [1.31, 0.689, 4.334], [8.545, 0.153, 8.1], [5.876, 3.069, 4.978], [0.25, 0.384, 6.631], [6.06, 8.472, 2.905], [4.355, 3.38, 8.401], [7.515, 1.91, 1.743], [8.076, 2.174, 5.308], [4.919, 0.345, 5.657], [7.698, 4.276, 6.246], [6.425, 1.71, 0.924], [6.366, 1.047, 8.394], [2.49, 5.272, 0.493], [4.183, 6.85, 3.158], [5.155, 1.732, 1.495], [8.704, 0.32, 4.086], [7.88, 1.514, 4.159], [0.415, 1.388, 0.063], [1.295, 5.0, 5.456], [1.846, 0.858, 8.751], [0.795, 6.936, 3.152], [0.434, 7.655, 8.638], [0.394, 4.371, 6.529], [7.229, 3.251, 5.536], [0.04, 1.706, 1.418], [5.797, 5.083, 4.085], [2.344, 3.968, 0.883], [0.851, 3.013, 7.068], [0.048, 5.694, 3.586], [3.172, 6.236, 1.132], [1.325, 3.786, 1.896], [6.579, 7.671, 7.339], [1.928, 4.395, 3.131], [5.318, 5.025, 6.56], [7.42, 6.506, 7.002], [1.593, 1.781, 5.187], [5.867, 2.818, 3.463], [1.741, 8.23, 0.518], [8.537, 4.318, 0.026], [0.469, 1.857, 6.157], [4.486, 8.735, 7.046], [4.304, 4.646, 7.641], [8.494, 8.051, 3.051], [0.872, 4.593, 4.115], [5.118, 4.32, 5.193], [2.022, 5.458, 7.934], [2.205, 8.501, 4.403], [2.006, 7.259, 3.906], [2.321, 3.153, 7.398], [7.08, 6.364, 2.059], [4.825, 2.106, 2.741], [2.88, 4.546, 7.125], [3.641, 4.016, 4.927], [6.81, 5.105, 7.085], [4.562, 8.18, 2.668], [7.25, 2.335, 3.113], [7.097, 7.434, 3.111], [2.921, 2.98, 0.029], [3.099, 7.576, 0.592], [0.201, 4.717, 1.4]], "H": [[6.058, 6.069, 1.863], [2.218, 6.467, 7.61], [2.807, 7.041, 6.146], [4.98, 3.436, 0.489], [6.129, 0.398, 3.716], [8.57, 8.535, 2.089], [0.164, 7.464, 5.34], [3.4, 8.674, 7.034], [5.458, 2.229, 5.45], [6.959, 7.014, 4.093], [5.808, 2.709, 7.143], [1.26, 8.741, 6.661], [1.423, 8.369, 1.54], [5.527, 6.757, 5.395], [7.815, 2.609, 7.873], [3.092, 8.695, 4.955], [1.12, 6.729, 2.141], [7.472, 4.419, 2.789], [6.396, 0.213, 2.037], [4.015, 0.124, 3.247], [4.249, 2.407, 6.574], [8.667, 7.361, 0.736], [6.159, 4.306, 2.0], [2.161, 0.82, 7.721], [0.803, 5.598, 1.163], [3.289, 1.77, 4.051], [6.548, 3.647, 8.675], [6.665, 8.335, 6.503], [0.689, 6.906, 6.745], [7.84, 3.233, 3.24], [3.506, 3.047, 5.372], [3.339, 7.457, 8.325], [7.394, 8.275, 5.399], [2.829, 2.412, 6.835], [7.39, 6.79, 1.126], [1.721, 2.755, 4.751], [4.844, 6.926, 8.236], [6.588, 5.299, 0.395], [2.36, 0.666, 2.426], [3.961, 3.94, 1.584], [4.307, 1.115, 5.215], [5.366, 6.072, 3.87], [7.068, 8.157, 0.605], [0.231, 3.727, 4.208], [4.889, 8.283, 4.985], [8.19, 5.977, 4.409], [5.935, 0.715, 5.637], [6.817, 5.205, 4.385], [7.553, 6.562, 5.927], [6.839, 1.584, 7.582], [2.509, 1.52, 5.701], [5.135, 7.889, 0.74], [4.376, 5.438, 8.365], [1.073, 6.061, 5.509], [2.205, 5.393, 2.829], [0.759, 2.331, 3.249]]}}, "structure_relaxed_by_dft": {"cubic_cell_side_angstrom": 8.775, "positions_angstrom": {"C": [[5.124, 7.383, 7.333], [2.462, 1.677, 2.141], [0.559, 5.182, 7.765], [4.254, 8.352, 1.172], [7.104, 8.578, 8.435], [3.486, 6.353, 5.633], [7.049, 4.567, 8.5], [4.892, 6.42, 6.205], [4.164, 4.448, 2.526], [3.445, 2.268, 3.137], [2.798, 4.952, 5.721], [1.099, 2.306, 2.237], [3.934, 5.86, 2.2], [3.277, 6.652, 4.231], [8.025, 5.257, 2.419], [8.376, 8.449, 5.408], [4.838, 2.387, 7.458], [2.878, 1.629, 0.686], [5.584, 4.245, 2.91], [3.254, 3.757, 3.489], [0.022, 2.81, 8.228], [0.076, 6.578, 7.563], [4.237, 0.99, 0.625], [4.902, 1.017, 8.033], [1.341, 0.645, 4.358], [8.533, 0.157, 8.111], [5.888, 3.071, 4.963], [0.207, 0.39, 6.626], [6.057, 8.481, 2.912], [4.367, 3.385, 8.402], [7.522, 1.935, 1.705], [8.103, 2.196, 5.264], [4.907, 0.329, 5.649], [7.706, 4.281, 6.234], [6.433, 1.767, 0.878], [6.368, 1.047, 8.358], [2.473, 5.284, 0.478], [4.127, 6.866, 3.113], [5.165, 1.744, 1.475], [8.714, 0.319, 4.077], [7.91, 1.537, 4.116], [0.418, 1.398, 0.056], [1.302, 5.002, 5.452], [1.85, 0.86, 8.732], [0.834, 6.953, 3.113], [0.431, 7.654, 8.638], [0.397, 4.371, 6.518], [7.248, 3.26, 5.514], [0.05, 1.688, 1.425], [5.795, 5.114, 4.085], [2.344, 3.96, 0.882], [0.853, 3.007, 7.049], [0.07, 5.711, 3.565], [3.163, 6.228, 1.104], [1.335, 3.769, 1.904], [6.583, 7.656, 7.39], [1.923, 4.358, 3.147], [5.335, 5.021, 6.562], [7.422, 6.5, 7.017], [1.612, 1.769, 5.189], [5.885, 2.845, 3.442], [1.739, 8.235, 0.495], [8.545, 4.3, 0.014], [0.475, 1.852, 6.14], [4.485, 8.726, 7.041], [4.314, 4.645, 7.633], [8.523, 8.057, 3.026], [0.859, 4.59, 4.112], [5.129, 4.321, 5.192], [2.025, 5.455, 7.918], [2.122, 8.405, 4.648], [2.012, 7.207, 3.98], [2.322, 3.155, 7.392], [7.084, 6.377, 2.035], [4.846, 2.087, 2.732], [2.893, 4.545, 7.119], [3.651, 4.003, 4.935], [6.819, 5.094, 7.084], [4.55, 8.201, 2.67], [7.265, 2.365, 3.077], [7.115, 7.448, 3.081], [2.927, 2.978, 0.023], [3.096, 7.585, 0.583], [0.199, 4.702, 1.4]], "H": [[6.058, 6.065, 1.885], [2.219, 6.465, 7.599], [2.818, 7.015, 6.181], [5.004, 3.452, 0.486], [6.129, 0.394, 3.741], [8.594, 8.559, 2.07], [0.033, 7.469, 5.346], [3.398, 8.65, 7.035], [5.461, 2.227, 5.422], [6.977, 7.015, 4.058], [5.814, 2.717, 7.142], [1.201, 8.709, 6.637], [1.406, 8.401, 1.511], [5.552, 6.764, 5.42], [7.818, 2.591, 7.855], [3.0, 8.6, 5.21], [1.185, 6.757, 2.108], [7.452, 4.469, 2.818], [6.381, 0.263, 2.064], [4.007, 0.146, 3.26], [4.26, 2.429, 6.564], [8.677, 7.355, 0.747], [6.136, 4.371, 1.999], [2.157, 0.848, 7.697], [0.782, 5.592, 1.186], [3.292, 1.706, 4.045], [6.556, 3.626, 8.681], [6.681, 8.323, 6.564], [0.682, 6.913, 6.731], [7.875, 3.248, 3.174], [3.508, 3.04, 5.388], [3.343, 7.484, 8.317], [7.309, 8.374, 5.362], [2.826, 2.418, 6.823], [7.36, 6.782, 1.082], [1.731, 2.735, 4.735], [4.822, 6.924, 8.252], [6.6, 5.288, 0.39], [2.37, 0.642, 2.445], [3.993, 3.915, 1.603], [4.282, 1.095, 5.22], [5.386, 6.101, 3.887], [7.061, 8.206, 0.666], [0.202, 3.738, 4.211], [4.856, 8.271, 4.972], [8.213, 6.008, 4.39], [5.925, 0.695, 5.626], [6.817, 5.232, 4.387], [7.535, 6.581, 5.941], [6.832, 1.527, 7.498], [2.525, 1.524, 5.713], [5.132, 7.875, 0.746], [4.38, 5.445, 8.347], [1.089, 6.066, 5.508], [2.191, 5.353, 2.859], [0.782, 2.315, 3.256]]}}, "run_times": ["melt and quenches on learned NEPs in LAMMPS, and an anneal on PET-MAD-S 1.6, 6 runs (140 atoms): 12,136 to 15,176 s each on 4 vCPUs (AMD EPYC).", "r²SCAN+rVV10 relaxation in VASP, 6 runs (140 atoms): 309 to 4,183 s each on 16 vCPUs (AMD EPYC, Intel Xeon).", "r²SCAN response to a field in VASP, with no result, 3 runs: 137 to 288 s each on 16 vCPUs (AMD EPYC, Intel Xeon).", "r²SCAN+rVV10 elastic constants in VASP, 6 runs (140 atoms): 730 to 2,597 s each on 16 vCPUs (AMD EPYC, Intel Xeon).", "HSE06 levels in VASP, 4 runs (140 atoms): 190 to 527 s each on 16 vCPUs (AMD EPYC, Intel Xeon).", "r²SCAN optical spectrum in VASP, 4 runs (140 atoms): 369 to 1,214 s each on 16 vCPUs (AMD EPYC).", "r²SCAN response to a field in VASP (140 atoms): 1,086 s on 16 vCPUs (AMD EPYC).", "r²SCAN+rVV10 force constants in VASP (140 atoms): 449 s on 16 vCPUs (Intel Xeon)."]}